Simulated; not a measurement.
{"formula": "BaAg2Al2", "space_group": "P4/nmm", "property": "Bader charges", "method": {"name": "r²SCAN, with Bader's analysis of the density", "program": "our DFT code", "known_error": "In our tests on over 100 crystals, our DFT code's and VASP's mean charges of an element differed by 0.01 e in the median, and by about 0.3 e at most, in perchlorates, where our DFT code's match a calculation with all the electrons."}, "notes": ["Sites are numbered by element in the order of the structure's list, and are given only where an element's atoms differ by 0.05 e or more.", "A Bader charge is not an oxidation state: in a salt it's usually smaller, and in an alloy it also counts how the atoms share the space.", "Our own script averages the atoms' charges, and gives any maximum of the density on a bond between two like atoms of a non-metal or metalloid to those atoms.", "Electrons between the atoms, as in an electride, count as an atom's unless the density has a maximum there."], "structure": {"origin_choice": 2, "cell": {"a": 4.641, "c": 11.032}, "sites": [["Ba", "2c", 0.25, 0.25, 0.2503], ["Ag", "2a", 0.75, 0.25, 0], ["Ag", "2c", 0.25, 0.25, 0.6266], ["Al", "2b", 0.75, 0.25, 0.5], ["Al", "2c", 0.25, 0.25, 0.8834]], "relaxed_in": "r²SCAN", "starting_structure": "a calculated one from the Alexandria database"}, "values": {"mean_charges_e": {"Ba": 1.24, "Ag": -1.33, "Al": 0.71}, "charges_of_unlike_sites_e": {"Ag1": -1.17, "Ag2": -1.5}, "mean_basin_volumes_Å3": {"Ba": 26.8, "Ag": 29.0, "Al": 17.0}}, "ground_state": {"method": "r²SCAN", "program": "our DFT code", "energy_above_hull_meV_per_atom": 94, "magnetic_order": "none"}, "run_times": {"this_property": ["Our DFT code, r²SCAN single point with Bader charges (10 atoms, 384 k-points): 13 s on 4 vCPUs (AMD EPYC)."]}}